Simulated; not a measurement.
{"formula": "Nb4InB2S", "space_group": "P-6m2", "property": "relaxed structure and formation energy", "method": {"name": "r²SCAN", "program": "dft", "known_error": "On alloys and other crystals with few anions or none in our tests, it missed measured formation enthalpies by 0.05 eV per atom and volumes by 1.5% on average. Its competing phases and elements may have used any of our builds. Put on one zero, their energies agreed within 0.13 meV per atom in nine of ten, but about one magnetic run in fifty ended in another state."}, "notes": ["A learned potential took the relaxation's first steps, and DFT finished it. No distortion of lower symmetry was looked for, except any that an order of spins or orbitals brings, so the crystal may be unstable against one.", "The hull is built from a list of measured and predicted phases of these elements, in the same method. Most of those were relaxed by a learned potential and then loosely by DFT, which in a few left the potential's cell as it was.", "In our tests the cohesive energies of 22 transition metals missed by 0.4 eV per atom on average, and a compound carries its elements' errors in proportion.", "The states at the Fermi level are averaged over about 0.1 eV.", "A label such as Nb1 counts that element's sites, in the structure's order.", "Our list of phases has no other structure of this formula, so none was compared."], "structure": {"cell": {"a": 3.313, "c": 12.948}, "sites": [["Nb", "2g", 0, 0, 0.3684], ["Nb", "2h", "1/3", "2/3", 0.1838], ["In", "1a", 0, 0, 0], ["B", "2i", "2/3", "1/3", 0.2723], ["S", "1d", "1/3", "2/3", 0.5]], "relaxed_in": "r²SCAN", "before_relaxation": {"source": "a calculated one from the Open Quantum Materials Database", "space_group": "P-6m2", "cell": {"a": 3.317, "c": 13.018}, "sites": [["Nb", "2g", 0, 0, 0.3687], ["Nb", "2h", "1/3", "2/3", 0.1833], ["In", "1a", 0, 0, 0], ["B", "2i", "2/3", "1/3", 0.2722], ["S", "1d", "1/3", "2/3", 0.5]]}}, "values": {"formation_energy_eV_per_atom": -0.761, "energy_above_hull_meV_per_atom": 0, "cohesive_energy_eV_per_atom": 6.19, "band_gap_eV": 0.0, "states_at_fermi_level_per_eV_per_atom": 0.31, "unenhanced_sommerfeld_coefficient_mJ_per_K2_per_mol_of_atoms": 0.74, "density_g_per_cm3": 7.29, "volume_Å3_per_atom": 15.38, "magnetic_order": "none", "dimensions_of_bonding": 3, "is_polar": false, "nearest_neighbours_Å": {"Nb–B": 2.23, "Nb–S": 2.56, "Nb–In": 3.05}, "neighbours": {"Nb1": "3 B at 2.28 Å, 3 S at 2.56 Å and 10 Nb (3 at 3.06, 6 at 3.31 and 1 at 3.41 Å) [NbB₃S₃ octahedron, angles 81 to 93°]", "Nb2": "3 B at 2.23 Å, 3 In at 3.05 Å and 9 Nb (3 at 3.06 and 6 at 3.31 Å)", "In": "6 Nb at 3.05 Å and 6 In at 3.31 Å [anticuboctahedron]", "B": "6 Nb (3 at 2.23 and 3 at 2.28 Å)", "S": "6 Nb at 2.56 Å"}, "lowest_mixture_of_other_formulas": [{"formula": "Nb2BS", "space_group": "P6_3/mmc", "share_of_atoms": 0.478, "formation_energy_eV_per_atom": -1.017, "structure_is_from": "the Materials Project"}, {"formula": "Nb3B2", "space_group": "P4/mbm", "share_of_atoms": 0.326, "formation_energy_eV_per_atom": -0.713, "structure_is_from": "the Materials Project"}, {"formula": "Nb2In5", "space_group": "P4/mbm", "share_of_atoms": 0.175, "formation_energy_eV_per_atom": -0.135, "structure_is_by_analogy": true}, {"formula": "Nb14S5", "space_group": "Pnma", "share_of_atoms": 0.021, "formation_energy_eV_per_atom": -0.649, "structure_is_from": "the Materials Project"}], "energy_above_that_mixture_meV_per_atom": -5}, "notes_on_the_results": {"notes": ["Through its 3 S, Nb1 shares a face with 1 Nb, and corners with 12 Nb (Nb–S–Nb 81 to 136°). That count leaves out In and B.", "The formation energy is relative to bcc Nb, tetragonal In, α-rhombohedral B and orthorhombic S₈.", "No lower state came from starting with parallel spins."]}, "run_times": {"relaxation_and_ground_state": ["The learned potential PET-MAD, first guess at the structure, which DFT may not use (8 atoms): 12 s on 4 vCPUs (Intel Xeon).", "r²SCAN single point, 5 runs (8 atoms): from 7 s (98 k-points, spin-polarised) to 19 s (363 k-points, spin-polarised, light settings) on 4 vCPUs (AMD EPYC), summing to 69 s.", "r²SCAN relaxation (8 atoms, 363 k-points, 5 steps): 14 s on 4 vCPUs (AMD EPYC).", "r²SCAN relaxation (8 atoms, 900 k-points, 4 steps): 12 s on 16 vCPUs (AMD EPYC).", "r²SCAN single point with band energies (8 atoms, 432 k-points, bands at 150 k-points): 17 s on 4 vCPUs (AMD EPYC).", "Together these used 11 vCPU-minutes."]}}